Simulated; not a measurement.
{"formula": "CaBi2O4", "space_group": "Cm", "property": "spin–orbit splittings at the band edges", "method": {"name": "r²SCAN with spin–orbit coupling", "program": "dft", "known_error": "In our tests on 11 semiconductors with no atom heavier than tellurium, r²SCAN's split-off energies were typically 5% under the measured ones (in Carrier and Wei, arXiv:cond-mat/0403409), while its gaps are usually too narrow, and its spin splittings have had only one test against measurement (Sakano et al., arXiv:1205.3005)."}, "notes": ["The bands, and so the gap, were made self-consistent with spin–orbit coupling, with no atom moved.", "Coordinates of k are in the reciprocal axes of the conventional cell.", "The remaining notes are on the crystal's structure and ground state.", "With spin–orbit coupling a gap in r²SCAN is usually too narrow, so it needn't be nearer the real one than the gap without."], "caution": "The crystal's structure or ground state is in some doubt; see the notes after the results.", "values": {"r²SCAN_gap_without_the_coupling_eV": 2.22, "r²SCAN_gap_with_the_coupling_eV": 1.62, "valence_top_at": "near k = (0, 0.5, 0.5)", "conduction_bottom_at": "near k = (0.33, 0, 0)", "valence_spin_splitting_meV": 16, "conduction_spin_splitting_meV": 160, "conduction_spin_splitting_coefficient_α_eV_Å": 0.49}, "structure": {"cell": {"a": 12.288, "b": 6.74, "c": 17.427, "beta": 92.83}, "sites": [["Ca", "2a", 0, 0, 0], ["Ca", "2a", -0.0127, 0, 0.3707], ["Ca", "2a", 0.1755, 0, 0.8436], ["Ca", "2a", 0.3401, 0, 0.6737], ["Ca", "2a", 0.5052, 0, 0.5144], ["Ca", "2a", 0.8277, 0, 0.1608], ["Bi", "2a", 0.2984, 0, 0.2966], ["Bi", "2a", 0.3244, 0, 0.0483], ["Bi", "2a", 0.6772, 0, 0.9612], ["Bi", "2a", 0.6387, 0, 0.3462], ["Bi", "2a", 0.676, 0, 0.7183], ["Bi", "2a", 1.0113, 0, 0.6356], ["Bi", "4b", 0.0723, 0.2524, 0.1691], ["Bi", "4b", 0.2569, 0.2536, 0.5084], ["Bi", "4b", 0.4246, 0.243, 0.8371], ["O", "2a", 0.0007, 0, 0.2377], ["O", "2a", -0.002, 0, 0.7685], ["O", "2a", 0.1198, 0, 0.1031], ["O", "2a", 0.1915, 0, 0.5788], ["O", "2a", 0.3348, 0, 0.9257], ["O", "2a", 0.335, 0, 0.455], ["O", "2a", 0.5041, 0, 0.7419], ["O", "2a", 0.4627, 0, 0.2767], ["O", "2a", 0.6593, 0, 0.5942], ["O", "2a", 0.6619, 0, 0.0835], ["O", "2a", 0.8113, 0, 0.4064], ["O", "2a", 0.8673, 0, 0.9017], ["O", "4b", 0.0872, 0.2392, 0.9225], ["O", "4b", 0.0871, 0.2736, 0.4233], ["O", "4b", 0.2468, 0.2408, 0.2239], ["O", "4b", 0.2672, 0.2182, 0.7621], ["O", "4b", 0.4154, 0.256, 0.5888], ["O", "4b", 0.4202, 0.2586, 0.0796]], "relaxed_in": "r²SCAN", "starting_structure": "a calculated one from the Materials Project"}, "ground_state": {"method": "r²SCAN", "program": "dft", "energy_above_hull_meV_per_atom": 112, "magnetic_order": "none"}, "notes_on_the_results": {"notes": ["Without the coupling, neither edge is a threefold level that lies clear of the other bands, so no split-off energy is given.", "Spins at the valence edge: the band's two branches lie 16 meV apart, with their spins roughly along [3 0 −1]. The edge is a valley away from the k-points at which time reversal makes them meet, so it has no linear coefficient. Of such points the band comes nearest to the edge at the zone-boundary point k = (0.5, 0.5, −0.5), 11 meV lower, near which its branches part by 2αk, with α of 0.08 eV Å roughly along [1 3 0] and next to nothing across it.", "Spins at the conduction edge: the band's two branches lie 156 meV apart. The edge lies 0.171 Å⁻¹ from Γ, where time reversal makes them meet, and 35 meV lower than the band there. Near Γ they part by 2αk, with a linear coefficient α of 0.49 eV Å roughly along [1 0 0], 0.26 along [0 1 0], and next to nothing at right angles to both. The spins keep mostly to one axis, along [0 1 0]. Their component along it makes up 98% of their squared length, with each direction of k weighted by its splitting squared. But the spin–orbit field that splits the branches keeps less to one axis than the spins do, since they follow it more fully along some axes than along others. The field's share, which is the largest α² over the sum of α² along α's three principal axes, is 79%, and counts as the overall share. Rashba's pattern makes up 45% of the spins' squared length, with the same weights.", "The remaining notes are on the crystal's structure and ground state.", "The crystal's relaxation moved far from the starting structure.", "The crystal lies 112 meV per atom above another structure of this formula, one from the Materials Project in space group C2/c.", "The ground state's band edges weren't searched for again with spin–orbit coupling, so its gap with that may be too wide.", "Without spin–orbit coupling, a wide gap in r²SCAN of an oxide of Bi is typically within about 10% of the measured edge of absorption."]}, "run_times": {"this_property": ["r²SCAN+SOC single point with band energies (42 atoms, 16 k-points, with a search for the band edges over many further k-points): 2.7 min on 16 vCPUs (AMD EPYC)."]}}